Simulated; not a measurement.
{"formula": "Cr2SbS2", "space_group": "P2_1/m", "property": "band gap", "method": {"name": "HSE06, without phonons or spin–orbit coupling", "program": "dft", "known_error": "In our tests HSE06 left no gap in two magnets that are measured to have one of about 1 eV or more."}, "notes": ["The calculation keeps the crystal's symmetry, so it could miss a gap that needs orbitals or charges to order, or atoms to pair.", "The remaining notes are on the crystal's structure and ground state.", "r²SCAN can give a metal moments that are too large, or that the real one lacks, and can choose the wrong order.", "r²SCAN's large moments on Cr made several metals' volumes over 5% too large in our tests."], "structure": {"cell": {"a": 6.621, "b": 3.546, "c": 8.818, "beta": 106.58}, "sites": [["Cr", "2e", 0.1385, 0.25, 0.1402], ["Cr", "2e", 0.3287, 0.25, 0.5263], ["Sb", "2e", 0.9879, 0.25, 0.6446], ["S", "2e", 0.489, 0.25, 0.3228], ["S", "2e", 0.7804, 0.25, 0.0012]], "relaxed_in": "r²SCAN", "starting_structure": "a guess, made by putting other elements into another crystal's structure, and relaxing or resizing it with learned potentials"}, "values": {"band_gap_eV": 0.0}, "ground_state": {"method": "r²SCAN", "program": "dft", "energy_above_hull_meV_per_atom": 108, "band_gap_eV": 0.0, "band_gap_with_spin_orbit_eV": 0.0, "magnetic_order": "antiferromagnetic"}, "run_times": {"this_property": ["HSE06 single point with band energies, 2 runs (10 atoms, 80 k-points, bands at 8 k-points, spin-polarised): 73 to 80 s each on 16 vCPUs (AMD EPYC).", "PBEsol+U single point, 6 runs (10 atoms, 12 k-points, spin-polarised): 7 to 10 s each on 4 vCPUs (AMD EPYC), summing to 48 s.", "PBEsol+U search for the lowest filling of the orbitals (10 atoms, 12 k-points, spin-polarised, light settings): 18 s on 4 vCPUs (AMD EPYC).", "Together these used 45 vCPU-minutes."]}}